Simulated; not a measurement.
{"formula": "Na2ScPuSe4", "space_group": "P2/m", "property": "effective masses", "method": {"name": "r²SCAN+rVV10 without spin–orbit coupling or phonons, as the bare bands' conductivity masses, averaged over each edge's carriers at 300 K", "program": "The DFT code and BoltzTraP2 26.3.1", "known_error": "We have no test on magnets or on bands as narrow as its electrons', whose masses depend strongly on the functional, and whose real carriers often hop as small polarons."}, "notes": ["A carrier's mass is the harmonic mean over directions.", "The distance to the next band is the least at one k-point, among the states within 0.1 eV of the edge.", "A density-of-states mass is that of one band with both spins which would hold as many carriers.", "The moments are held in their order, which a real crystal may have lost at 300 K. Another order, even of nearly the same energy, can halve or double a heavy mass.", "Values are capped at 50 mₑ. A heavier mass is only rough, and the interpolation's noise can make it far too light.", "In reality an actinide's 5f bands are much changed by spin–orbit coupling and by correlation, which are left out, so the figures for any edge that is made of them are only a rough guide.", "Coordinates of k are in the reciprocal axes of the conventional cell.", "The remaining notes are on the crystal's structure and ground state.", "A partly filled 5f shell has several states in r²SCAN, and a calculation can end in one that is up to 0.1 eV per atom above the lowest, with another gap and another ranking of the magnetic orders.", "r²SCAN puts the filled 5f levels of plutonium too high and the empty ones too low, so the real gap may be much wider than r²SCAN's.", "r²SCAN+rVV10 can choose the wrong magnetic order, or give one to a crystal that really has none."], "caution": "Some of these results are doubtful; see the notes after them.", "values": {"electron_mass_mₑ": 15, "electron_masses_by_direction_mₑ": {"along b": 6.3, "at 2° from a": 26, "at 2° from the normal to the ab plane": "over 50"}, "electron_density_of_states_mass_mₑ": 10, "effective_density_of_conduction_states_at_300_K_per_cm3": 8.3e+20, "conduction_bottom_at": "zone-boundary point k = (0.5, 0.5, 0)", "distance_to_the_next_conduction_band_of_its_spin_eV": 0.1, "distance_to_the_conduction_bottom_of_the_other_spin_eV": 0.39, "hole_mass_mₑ": 0.57, "hole_masses_by_direction_mₑ": {"along b": 0.25, "at 2° from a": 0.79, "at 2° from the normal to the ab plane": 13}, "hole_density_of_states_mass_mₑ": 0.69, "effective_density_of_valence_states_at_300_K_per_cm3": 1.4e+19, "valence_top_at": "Γ", "distance_to_the_next_valence_band_of_its_spin_eV": 0.34, "distance_to_the_valence_top_of_the_other_spin_eV": 1.27}, "structure": {"cell": {"a": 7.046, "b": 4.082, "c": 7.22, "beta": 108.97}, "sites": [["Na", "1a", 0, 0, 0], ["Na", "1e", 0.5, 0.5, 0], ["Sc", "1f", 0, 0.5, 0.5], ["Pu", "1g", 0.5, 0, 0.5], ["Se", "2m", 0.2276, 0, 0.7244], ["Se", "2n", 0.2395, 0.5, 0.2676]], "relaxed_in": "r²SCAN+rVV10", "starting_structure": "a calculated one from the Alexandria database"}, "ground_state": {"method": "r²SCAN+rVV10", "program": "dft", "energy_above_hull_meV_per_atom": 19, "magnetic_order": "ferromagnetic", "kind_of_order_is_decided_in_this_method": false}, "notes_on_the_results": {"notes": ["Electrons, whose edge lies at the zone-boundary point k = (0.5, 0.5, 0): 6.26 mₑ along b, 26.2 at 2° from a and 120 at 2° from the normal to the ab plane, with a harmonic mean of 14.5. Their density-of-states mass, that of one band with both spins which would hold as many carriers as all their valleys do, is 10.3 mₑ. At the edge's own wavevector, the next band of its spin lies 0.27 eV higher. Among the states within 0.1 eV of the edge, that vertical distance falls to about 0.10 eV. The other spin's edge lies about 0.39 eV higher.", "HSE06 puts the conduction bottom at Γ, so the electrons' masses may differ from these.", "The gap of these bands, 0.50 eV, is well under HSE06's, 1.57, so a light band's mass is probably too light.", "The remaining notes are on the crystal's structure and ground state.", "The ground state's moments on plutonium are the spins alone, without the orbital moments that spin–orbit coupling brings. The real moments on plutonium, and their order, may be quite different, or they may vanish.", "The magnetic order is undecided, since the lowest states are too close to rank with confidence.", "The gap depends on the order: in r²SCAN+rVV10 and on the same k-points, another state, with opposed spins and no net moment, has a gap that is 0.37 eV wider."]}, "run_times": {"this_property": ["r²SCAN+rVV10 single point with band energies, 5 runs (8 atoms, 210 k-points, spin-polarised): from 72 s to 1.9 min (both of those: bands at 320 k-points) on 16 vCPUs (Intel Xeon), summing to 7.3 min.", "BoltzTraP2, band interpolation and Boltzmann transport (8 atoms, 8 bands, 593 irreducible k-points): 7 s on 4 vCPUs (AMD EPYC).", "Together these used 2.0 vCPU-hours."]}}